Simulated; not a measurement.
{"formula": "PdSe2", "space_group": "P2_1/c", "property": "spin–orbit splittings at the band edges", "method": {"name": "r²SCAN with spin–orbit coupling", "program": "dft", "known_error": "In our tests on 11 semiconductors with no atom heavier than tellurium, r²SCAN's split-off energies were typically 5% under the measured ones (in Carrier and Wei, arXiv:cond-mat/0403409), while its gaps are usually too narrow, and its spin splittings have had only one test against measurement (Sakano et al., arXiv:1205.3005)."}, "notes": ["The bands, and so the gap, were made self-consistent with spin–orbit coupling, with no atom moved.", "The crystal has an inversion, which with time reversal keeps every level twofold, so no band's spins are split.", "Coordinates of k are in the reciprocal axes of the conventional cell."], "caution": "The crystal's structure or ground state is in some doubt; see the notes after the results.", "structure": {"cell": {"a": 4.176, "b": 5.723, "c": 5.88, "beta": 110.62}, "sites": [["Pd", "2a", 0, 0, 0], ["Se", "4e", 0.191, 0.1098, 0.6658]], "relaxed_in": "r²SCAN+rVV10", "starting_structure": "a calculated one from the Alexandria database"}, "values": {"r²SCAN_gap_without_the_coupling_eV": 0.45, "r²SCAN_gap_with_the_coupling_eV": 0.45, "valence_top_at": "Γ", "conduction_bottom_at": "near k = (0.22, 0.34, −0.58)", "valence_spin_splitting_meV": 0, "valence_spin_splitting_coefficient_α_eV_Å": 0, "conduction_spin_splitting_meV": 0, "conduction_spin_splitting_coefficient_α_eV_Å": 0}, "measured": ["Measured on PdSe2 (orthorhombic, Pbca): band gap 0.4 eV (polycrystal, thermal gap, p-type).", "Measured on PdSe2 (Pbca): band gap 0.4 eV (powder, resistivity)."], "ground_state": {"method": "r²SCAN+rVV10", "program": "dft", "energy_above_hull_meV_per_atom": 10, "magnetic_order": "none"}, "notes_on_the_results": {"notes": ["Without the coupling, neither edge is a threefold level that lies clear of the other bands, so no split-off energy is given.", "The remaining notes are on the crystal's structure and ground state.", "The crystal lies 10 meV per atom above another structure of this formula, one built by analogy with a form of PtSe₂, in space group P-3m1.", "In r²SCAN+rVV10, a gap as narrow as this crystal's is often half the real one, or less."]}, "run_times": {"this_property": ["r²SCAN single point, 2 runs (6 atoms): 7 s (72 k-points) and 16 s (320 k-points) on 4 vCPUs (AMD EPYC).", "r²SCAN single point with band energies (6 atoms, 162 k-points, bands at 277 k-points): 10 s on 16 vCPUs (AMD EPYC).", "r²SCAN single point with band energies, 2 runs (6 atoms, 162 k-points): 10 s (bands at 15 k-points) and 12 s (bands at 44 k-points) on 4 vCPUs (AMD EPYC).", "r²SCAN+SOC single point with band energies (6 atoms, 120 k-points, with a search for the band edges over many further k-points): 12 s on 16 vCPUs (AMD EPYC).", "Together these used 8.9 vCPU-minutes."]}}